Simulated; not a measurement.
{"formula": "AuZn3", "space_group": "Pmmn", "property": "orbital make-up of the electronic states", "method": {"name": "r²SCAN, with Löwdin's projections of the states", "program": "our DFT code", "known_error": "In our tests on 61 crystals, our DFT code and VASP agreed within 0.05 eV on a centre and 1 point on a share nine times in ten, but another choice of orbitals often changes a share by 10 to 60% of itself, and typically moves a centre by 0.1 eV, or by 0.3 for an early metal's d and 0.7 for a metal's p."}, "notes": ["Our DFT code projects the states on free atoms' orbitals, made orthogonal by Löwdin's method, and our own script averages over energy, so counts and shares are approximate.", "A shell's centre is the mean energy of the middle 80% of its filled states, over all its element's atoms, and its marks are the means around their 10% and 90% points. Its count includes its share of the bonds, so a formally empty shell has one too.", "In our tests against measurement (in arXiv:1505.05245 and arXiv:2007.11150), r²SCAN put the d states of Zn and Cd 1.6 to 3.2 eV too high.", "Energies are from the Fermi level, and states are counted down to −12 eV, or −17 for Zn 3d. A shell may have gaps between its marks, so its centre is a mean and needn't be a level. Weight in a distant band can pull a mark far out, and the centre too.", "Densities of states are of both spins, and are converged to about 5%, except beside narrow peaks and in dips. Those at the Fermi level are averaged over about 0.1 eV, so beside a steep edge they take in its tail.", "These states are calculated without spin–orbit coupling, which would split Au 5d."], "caution": "Some of these results are doubtful; see the notes after them.", "structure": {"origin_choice": 2, "cell": {"a": 4.417, "b": 5.578, "c": 4.805}, "sites": [["Au", "2a", 0.25, 0.25, 0.1686], ["Zn", "2b", 0.25, 0.75, 0.1637], ["Zn", "4e", 0.25, 0.0028, 0.6651]], "relaxed_in": "r²SCAN", "starting_structure": "a calculated one from the Open Quantum Materials Database"}, "values": {"filled_shells": {"Au 5d": {"electrons_per_atom": 9.8, "centre_eV": -5.53, "lower_mark_eV": -7.6, "upper_mark_eV": -4.3}, "Zn 3d": {"electrons_per_atom": 10.0, "centre_eV": -8.02, "lower_mark_eV": -8.6, "upper_mark_eV": -7.2}}, "states_at_the_fermi_level_per_eV_per_atom": 0.21, "mean_states_per_eV_per_atom_in_ranges_from_the_fermi_level": {"−1.5 to 0 eV": 0.25, "−0.3 to 0 eV": 0.21, "0 to 0.3 eV": 0.21, "0 to 1.5 eV": 0.2}, "shares_at_the_fermi_level_percent": {"Au 5d": 6, "Zn 3d": 2, "the rest": 92}, "states_at_the_fermi_level_per_eV_per_atom_of_its_element": {"Au 5d": 0.051, "Zn 3d": 0.005}}, "ground_state": {"method": "r²SCAN", "program": "our DFT code", "energy_above_hull_meV_per_atom": 12, "magnetic_order": "none"}, "notes_on_the_results": {"notes": ["Within 1.5 eV of the Fermi level the density of states, per eV and atom and averaged over about 0.1 eV, is highest (0.30) at −1.30 eV. Within 1.5 eV of the Fermi level it is lowest (0.16) at +1.00 eV.", "The rest of the states lies in shells that aren't named, such as most elements' outer s, or in no orbital, as between the atoms. At the Fermi level it is so large that the named shells are a poor description. Most metals' empty p shells aren't projected on, so their neighbours' counts and shares take in part of that weight.", "The remaining notes are on the crystal's structure and ground state.", "The crystal lies 12 meV per atom above another structure of this formula, a measured one (COD 1510324) in space group Pm-3n."]}, "run_times": {"this_property": ["Our DFT code, r²SCAN single point with density of states (8 atoms, 448 k-points, 2,520-point k-mesh for the density of states): 22 s on 16 vCPUs (AMD EPYC)."]}}